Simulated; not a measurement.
{"formula": "Sc2In4O9", "space_group": "P-3c1", "property": "point defect", "of": {"defect": "Sn on In's site", "site": ["In", "4d", "1/3", "2/3", 0.3096]}, "method": {"name": "HSE06 supercell at one k-point, with the atoms held where r²SCAN left them after a search in PBEsol, and corrected for its size", "program": "VASP 6.6.1, with our DFT code for the band gap and the permittivities, and pydefect 0.10.1 for the correction", "known_error": "Twenty donors' levels were 0.13 eV from measured ones on average, but the eight deeper than 0.1 eV were 0.3 off and the worst 1.2."}, "notes": ["Charges from +1 to −1 were calculated, in a supercell of 120 atoms whose images lie 10.9 Å apart. There, at one mean-value k-point, away from Γ, VASP relaxed twelve defect structures with PBEsol, and then, with r²SCAN, the best at each charge that the defect held. A relaxation stops, often at its first step in the second functional, once it is predicted to gain under 4 meV more in the first or 8 meV in the second, and that gain is counted. One that runs out of steps may have up to 50 meV left. The size correction (after Kumagai and Oba) uses a static permittivity of 13.3 to 15.8 by axis. Of two sites it is on the one that is lowest at a charge of +1, by 0.07 eV in PBEsol. Its other charges were started only there, and on another site its levels may differ.", "Only the nearest neighbours are listed, so longer bonds may be left out.", "The remaining notes are on the crystal's structure and ground state.", "The gap in r²SCAN is typically 20 to 30% too narrow, by our tests."], "caution": "Some of these results are doubtful; see the notes after them.", "structure": {"cell": {"a": 5.441, "c": 14.524}, "sites": [["Sc", "4c", 0, 0, 0.1448], ["In", "4d", "1/3", "2/3", 0.0233], ["In", "4d", "1/3", "2/3", 0.3096], ["O", "6f", 0.2903, 0, 0.25], ["O", "12g", 0.0359, 0.3604, 0.9161]], "relaxed_in": "r²SCAN", "starting_structure": "a calculated one from the Alexandria database"}, "values": {"host_band_gap_eV": 4.01, "stable_charges": [1, 0], "transition_levels": [{"charges": "+1/0", "above_valence_band_eV": 3.99, "below_conduction_band_eV": 0.02, "kind": "shallow donor"}]}, "ground_state": {"method": "r²SCAN", "program": "our DFT code", "energy_above_hull_meV_per_atom": 41, "magnetic_order": "none"}, "notes_on_the_results": {"notes": ["VASP then ran HSE06 on three of the defect's structures and on the perfect cell, with the atoms held. Those are the states that were stable in r²SCAN or might become so, and the hybrid hasn't tested any other charge. The valence-band top is the perfect cell's highest level, moved by r²SCAN's step from its k-point to the true top, and the gap of 4.0 eV is HSE06's by our DFT code.", "As the Fermi level rises through the gap, the defect's charge goes from +1 to 0. (+1/0) is shallow: no deeper state of its electron was found, and a hydrogen-like model with a calculated band mass of 0.32 free-electron masses binds it by roughly 0.022 eV. No negative state was found to be stable in the gap (though the crossing (+1/−1) lies only 0.26 eV inside the conduction band).", "Counting from the valence-band top, the study from r²SCAN's energies, in the same gap, has (+1/0) shallow, about 0.022 eV from the conduction-band bottom by a hydrogen-like model.", "At a charge of +1, it has 6 O at 2.05 to 2.14 Å, where In had 6 O at 2.13 to 2.26 Å.", "In HSE06 some of the charge is in a band at a charge of 0, so that state is left out.", "At a charge of −1 the extra electrons spread widely from each of the search's usual starting structures that settled in PBEsol, whose conduction band lies too low. So four distorted starting structures were relaxed again at a k-point where that band lies 0.85 eV higher. The lowest structure that kept those electrons localised was relaxed in r²SCAN at the usual k-point, and kept them there too.", "These further numbers aren't settled. A state at a charge of 0 isn't counted, since some of the charge is in a band. If it is counted, then by HSE06's own states, at +1, 0 and −1, (+1/0) lies 0.32 eV inside the conduction band. The energy of so spread an electron depends on the cell. At its one k-point, the perfect crystal's lowest empty level lies 0.58 eV above the conduction-band bottom, and the electron gains up to 0.09 eV by exchange with itself.", "A shallow level's depth isn't the hybrid's own, since the model takes its mass and permittivity from the study in r²SCAN. HSE06 often makes so wide a gap too narrow, by a few tenths of an eV or, in the widest, by over 2 eV, so levels may lie further from one edge or both than is given, and one just inside the true gap may be missed."]}, "run_times": {"this_property": ["Our DFT code, r²SCAN single point (30 atoms, 36 k-points): 14 s on 4 vCPUs (Intel Xeon).", "Our DFT code, HSE06 single point with band energies (30 atoms, 36 k-points, bands at 2 k-points): 3.5 min on 16 vCPUs (Intel Xeon).", "Our DFT code, r²SCAN single point with band energies (30 atoms, 54 k-points, bands at 4 k-points): 11 s on 4 vCPUs (Intel Xeon 6975P-C).", "Our DFT code, r²SCAN DFPT Γ-point phonons, permittivity and Born charges with their ground state (30 atoms, 36 k-points, further k-points of its own for the field's response): 2.0 min on 16 vCPUs (Intel Xeon).", "pydefect, finite-size charge corrections, 19 runs: 2 to 4 s each on 4 vCPUs, summing to 48 s.", "Its runs, timed or not, include those on the perfect crystal, and the semilocal search for the defect's structures."]}}